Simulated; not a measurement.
{"formula": "AsO2", "space_group": "Pnma", "property": "point defect", "of": {"defect": "As vacancy", "site_is_one_of": [["As", "4c", 0.0722, 0.25, 0.1731], ["As", "4c", 0.2665, 0.25, 0.8044]]}, "method": {"name": "r²SCAN+rVV10 supercell at one k-point, searched from several starting structures in PBEsol, corrected for its size, and set against HSE06's band edges", "program": "VASP 6.6.1, with our DFT code for the band edges and the permittivity, and pydefect 0.10.1 for the correction", "known_error": "This sort of defect wasn't checked systematically, but donors' levels deeper than 0.1 eV were 0.4 eV from measured ones on average, and anion vacancies' 0.6 eV; formation energies were 0.5 eV off for Schottky and Frenkel pairs, nearly all in halides, and a like calculation of neutral oxygen vacancies was 0.8 eV off."}, "notes": ["Charges from +3 to −3 were calculated, in a supercell of 96 atoms whose images lie 11.1 Å apart. There, at one mean-value k-point, away from Γ, VASP relaxed 23 defect structures with PBEsol, and then, with r²SCAN+rVV10, the best at each charge that the defect held. A relaxation stops, often at its first step in the second functional, once it is predicted to gain under 4 meV more in the first or 8 meV in the second, and that gain is counted. One that runs out of steps may have up to 50 meV left. The size correction (after Kumagai and Oba) uses a static permittivity of 5.6 to 14.2 by axis.", "Only the nearest neighbours are listed, so longer bonds may be left out.", "The remaining notes are on the crystal's structure and ground state.", "The gap in r²SCAN+rVV10 is typically 20 to 30% too narrow, by our tests."], "caution": "Some of these results are doubtful; see the notes after them.", "structure": {"cell": {"a": 8.458, "b": 5.242, "c": 7.251}, "sites": [["As", "4c", 0.0722, 0.25, 0.1731], ["As", "4c", 0.2665, 0.25, 0.8044], ["O", "4c", 0.2495, 0.25, 0.0555], ["O", "4c", 0.4069, 0.25, 0.4434], ["O", "8d", 0.0846, 0.5045, 0.321]], "relaxed_in": "r²SCAN+rVV10", "starting_structure": "a measured one from the Crystallography Open Database"}, "values": {"stable_charges": null, "transition_levels": null, "formation_energy_with_fermi_level_at_valence_band_top_eV": null, "formation_energy_with_fermi_level_in_mid_gap_eV": null}, "ground_state": {"method": "r²SCAN+rVV10", "program": "our DFT code", "energy_above_hull_meV_per_atom": 0, "magnetic_order": "none"}, "notes_on_the_results": {"notes": ["The band edges are HSE06's, by our DFT code, 5.5 eV apart. Aligned by the mean electrostatic potential, HSE06's valence-band top lies 0.57 eV below r²SCAN+rVV10's, and its conduction-band bottom 0.52 eV above r²SCAN+rVV10's, whose gap is 4.45 eV with the supercell's settings. Unless it is said below, a deep level stays put while those edges move, so its depth changes by that edge's shift.", "The defect's levels aren't settled, since at a charge of −3 a run didn't finish or didn't settle, and at a charge of +3, +1 and −1 the whole cell rearranged. Started from the same rearrangement, the perfect supercell gains nothing that matters in PBEsol, so the rearrangement is the defect's own, and reaches too far for this cell.", "The study goes on without counting those runs of the defect, so none of the numbers below is settled. That leaves no calculated state at a charge of +3, though one there may be stable. It may lie far lower, so any formation energy below may be far too high, and any charge beyond those that were calculated is a guess. As the Fermi level rises through the gap, the defect's charge goes from +2 to +1, then −2, then −3. (+2/+1) lies 1.30 eV above the valence-band top and 4.23 eV below the conduction-band bottom. (+1/−2) lies 2.44 eV above the valence-band top and 3.09 eV below the conduction-band bottom. It takes more than one electron at once (negative U), and there the charge 0 lies 0.74 eV higher and −1 lies 1.13 eV higher. (−2/−3) lies 2.80 eV above the valence-band top and 2.73 eV below the conduction-band bottom: its hole traps itself on and around one As (one with 3 O neighbours). That comes from the closed shell's own orbital, counted from the band edge, which avoids the self-interaction that spreads such a carrier. This level moves with that edge, so HSE06's shift is no part of its depth.", "At a charge of +1, one O atom nearby moves 2.6 Å away from the site, and then has 1 As at 1.61 Å, while one other O atom moves 2.1 Å, and 7 atoms have between them formed 2 O–O bonds of 1.44 to 1.47 Å and 2 As–O bonds of 1.61 to 1.95 Å. At a charge of +2, with one unpaired electron and 93% of the atoms' spin on three O, one O atom nearby moves 2.6 Å, into the empty site, and then has 2 O at 1.34 to 1.38 Å, while one other O atom moves 2.6 Å away from the site, and 7 atoms have between them formed 2 O–O bonds of 1.34 to 1.38 Å and 2 As–O bonds of 1.61 to 1.95 Å. At a charge of −3, one As atom nearby moves 1.6 Å, to lie between two empty sites, and then has 3 O at 1.79 to 1.95 Å, and 8 atoms have between them formed 1 O–O bond of 1.46 Å and 4 As–O bonds of 1.79 to 1.95 Å. At a charge of −2 the defect has the trapped hole. 33% of its orbital is on one As, with 50% in all on three O nearby. The As's 3 bonds to O, of 1.82 to 1.88 Å, shorten by between 0.05 and 0.08 Å. The As moves 0.24 Å relative to those neighbours. Another bond of 2.39 Å, between one As and one O, shortens by 0.38 Å.", "Formation energy, not settled: 5.90 eV with the Fermi level in mid-gap (2.81 eV at the valence-band top and −2.37 eV at the conduction-band bottom), under the conditions of growth that favour the defect most, with a chemical potential, counted from the element at 0 K, of −1.58 eV for As, in equilibrium with solid As₂O₅ from the Materials Project. Under the conditions that favour it least, it costs 0.14 eV more. Where the energy is below zero, the defect would form until it had moved the Fermi level.", "At a charge of −2 the defect can capture an electron from the conduction-band bottom, which frees 2.73 eV. Its luminescence isn't settled, since its levels aren't, so these numbers are only for information. The atoms then move, by 6.1 amu^½ Å in mass-weighted distance, and give 1.49 eV to phonons, so the emission peaks at 1.24 eV. Of that relaxation, 0.53 eV is the correction for the cell's size, mostly for the ions' polarisation beyond it. The motion and its forces are only those within the cell. By the forces that set off that motion, the phonons' mean energy is 65 meV, and so the Huang–Rhys factor is 23. That makes the band 0.73 eV wide at half its height in the cold, and 0.80 eV at 300 K. The two states' parabolas cross 0.26 eV up, which is the classical barrier to capture without light. Any error in HSE06's gap passes into these energies.", "At a charge of +3, +1, −1 and −3 at least one starting structure didn't settle, or rearranged the whole cell, and is left out. It didn't settle on every site, so a lower one may have been missed.", "These further numbers aren't settled. States at a charge of +3, +1 and −1 aren't counted, since the whole cell rearranged. If they are counted, then by r²SCAN+rVV10's own states, at +3, +2, +1, 0, −1, −2 and −3, without the trapped one, (+3/+2) lies 1.29 eV above the valence-band top, (+1/−1) lies 2.34 eV above the valence-band top, (−1/−3) lies 2.72 eV above the valence-band top and the uncounted state at a charge of +1 misses being stable by 0.06 eV.", "The remaining notes are on the crystal's structure and ground state.", "Only estimates put some other structures of this formula higher, so one may still be lower. They rest partly on a stored DFT result in ABINIT's r²SCAN, shifted by a fit to the scale of our DFT code's r²SCAN+rVV10, and partly on structures that a learned potential relaxed, and DFT didn't."]}, "run_times": {"this_property": ["Our DFT code, r²SCAN single point, 2 runs (24 atoms): 12 s (36 k-points) and 29 s (120 k-points) on 4 vCPUs (AMD EPYC).", "Our DFT code, r²SCAN single point with band energies, 3 runs (24 atoms, 36 k-points): from 8 s (bands at 27 k-points) to 12 s (bands at 66 k-points) on 16 vCPUs (AMD EPYC), summing to 31 s.", "Our DFT code, r²SCAN single point with band energies (24 atoms, 64 k-points, bands at 4 k-points): 18 s on 4 vCPUs (AMD EPYC).", "Our DFT code, HSE06 single point with band energies (24 atoms, 24 k-points, bands at 4 k-points): 97 s on 16 vCPUs (AMD EPYC).", "Our DFT code, r²SCAN DFPT Γ-point phonons, permittivity and Born charges with their ground state (24 atoms, 36 k-points, further k-points of its own for the field's response): 63 s on 16 vCPUs (AMD EPYC).", "pydefect, finite-size charge corrections, 41 runs: 2 to 7 s each on 4 vCPUs, summing to 2.3 min.", "Its runs, timed or not, include those on the perfect crystal, and any on an element, but not those behind its hull of competing phases."]}}